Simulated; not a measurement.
{"formula": "Nd4O4Se3", "space_group": "Amm2", "property": "Seebeck coefficient against doping and temperature", "of": {"carriers": "electrons"}, "method": {"name": "Boltzmann equation at a constant relaxation time, on HSE06's bands without spin–orbit coupling, as our own script fitted them to its levels and r²SCAN's", "program": "Our DFT code and BoltzTraP2 26.3.1", "known_error": "In our only tests with gaps over 1 eV in r²SCAN, on three oxides and TiCoSb, whose gaps reach 2.2 eV, it fell short of all 14 measured coefficients, typically by a third. Those tests were with spin–orbit coupling."}, "notes": ["BoltzTraP2 interpolated the bands from 659 k-points that symmetry leaves distinct, and misses further points near the edges by about 2 meV.", "Each mass is that of one parabolic band with as many electrons and the same conductivity or Seebeck coefficient.", "While one sign of carrier conducts, the coefficient depends on how the relaxation time changes with energy, and not on its length. The second set of values has scattering in proportion to the density of states, which in doped crystals missed measurements by more, nearly always falling short, and sometimes had the wrong sign.", "Doping only moves the Fermi level in the static crystal's bands, which is crude at 10²¹ per cm³. Phonon drag and polarons are left out, and whether the crystal can be so doped or so heated isn't calculated.", "The remaining notes are on the crystal's structure and ground state.", "Nd is calculated as trivalent, with its 4f electrons held in the core, so their moment and levels are left out. Its PAW file is pslibrary's, regenerated with an added f projector that was set by agreement with VASP.", "The gap in r²SCAN is typically 20 to 30% too narrow, by our tests."], "caution": "Some of these results are doubtful; see the notes after them.", "structure": {"cell": {"a": 8.494, "b": 4.016, "c": 12.955}, "sites": [["Nd", "2a", 0, 0, 0], ["Nd", "2b", 0.5, 0, 0.017], ["Nd", "4c", 0.2367, 0, 0.6827], ["O", "2a", 0, 0, 0.5875], ["O", "2b", 0.5, 0, 0.6151], ["O", "4c", 0.244, 0, 0.087], ["Se", "2a", 0, 0, 0.3112], ["Se", "4c", 0.3541, 0, 0.3551]], "relaxed_in": "r²SCAN", "starting_structure": "a measured one from the Crystallography Open Database"}, "values": {"net_doping_per_cm3": [1e+18, 1e+19, 1e+20, 1e+21], "seebeck_coefficient_microvolt_per_K": {"300 K": [-453, -262, -116, -33], "600 K": [-570, -374, -195, -63], "900 K": [-633, -436, -246, -86]}, "seebeck_coefficient_with_scattering_by_density_of_states_microvolt_per_K": {"300 K": [-380, -191, -52, -14], "600 K": [-486, -291, -123, -43], "900 K": [-556, -360, -180, -72]}, "seebeck_coefficient_by_axis_microvolt_per_K": {"a": {"300 K": [-455, -264, -118, -34], "600 K": [-574, -378, -198, -64], "900 K": [-636, -439, -249, -87]}, "b": {"300 K": [-439, -248, -98, -6], "600 K": [-540, -344, -163, -12], "900 K": [-590, -393, -201, -23]}, "c": {"300 K": [-412, -218, -44, -22], "600 K": [-481, -283, -88, 13], "900 K": [-522, -324, -126, 22]}}, "conductivity_over_relaxation_time_1e18_per_ohm_m_s": {"300 K": [0.11, 1.1, 10, 81], "600 K": [0.1, 1.0, 9.6, 79], "900 K": [0.093, 0.92, 9.0, 77]}, "conductivity_over_relaxation_time_by_axis_1e18_per_ohm_m_s": {"a": {"300 K": [0.3, 3.0, 29, 240], "600 K": [0.28, 2.8, 27, 230], "900 K": [0.26, 2.6, 26, 230]}, "b": {"300 K": [0.019, 0.18, 1.5, 6.0], "600 K": [0.014, 0.14, 1.2, 5.5], "900 K": [0.011, 0.11, 1.0, 4.8]}, "c": {"300 K": [0.0094, 0.088, 0.5, 0.29], "600 K": [0.005, 0.048, 0.32, 0.3], "900 K": [0.0029, 0.028, 0.21, 0.31]}}, "fermi_level_above_the_conduction_band_bottom_eV": {"300 K": [-0.07, 0.0, 0.1, 0.34], "600 K": [-0.2, -0.08, 0.06, 0.33], "900 K": [-0.36, -0.18, 0.01, 0.32]}, "conductivity_mass_in_electron_masses": {"300 K": [0.25, 0.26, 0.28, 0.35], "600 K": [0.28, 0.28, 0.3, 0.35], "900 K": [0.3, 0.3, 0.31, 0.36]}, "seebeck_mass_in_electron_masses": {"300 K": [0.73, 0.75, 0.93, 1.1], "600 K": [0.91, 0.92, 0.99, 1.1], "900 K": [0.99, 0.99, 1.0, 1.0]}, "highest_power_factor_over_relaxation_time_1e10_W_per_m_K2_s": {"300 K": 14, "600 K": 42, "900 K": 71}, "doping_at_that_power_factor_per_cm3": {"300 K": 2e+20, "600 K": 3e+20, "900 K": 4e+20}, "seebeck_coefficient_at_that_power_factor_microvolt_per_K": {"300 K": -88, "600 K": -128, "900 K": -148}, "with_a_coefficient_of_at_least_100_microvolt_per_K": {"highest_power_factor_over_relaxation_time_1e10_W_per_m_K2_s": {"300 K": 14}, "doping_at_that_power_factor_per_cm3": {"300 K": 1e+20}, "seebeck_coefficient_at_that_power_factor_microvolt_per_K": {"300 K": -101}}, "gap_of_these_bands_eV": 2.19}, "ground_state": {"method": "r²SCAN", "program": "our DFT code", "energy_above_hull_meV_per_atom": 0, "magnetic_order_without_4f_moments": "none"}, "repeats": [{"of": "Boltzmann transport at a constant relaxation time", "report": ["The f projector that our DFT code uses for Nd was set by agreement with VASP, so the two codes aren't wholly independent here. The interpolation, the sums and what is assumed of the scattering are the same for both codes.", "The bands then have a gap of 2.19 eV.", "At the same dopings, the Seebeck coefficients in μV/K are −451, −260, −115 and −33 at 300 K; −569, −373, −194 and −64 at 600 K; −633, −436, −246 and −86 at 900 K.", "The doped conductivities over the relaxation time, in 10¹⁸/(Ω m s), are 0.11, 1.1, 10 and 80 at 300 K; 0.1, 0.99, 9.5 and 79 at 600 K; 0.092, 0.92, 8.9 and 77 at 900 K."], "run_times": {"this_calculation": ["Our DFT code, HSE06 single point with band energies, 7 runs (11 atoms, 12 k-points, bands at 6 k-points): 51 to 96 s each on 16 vCPUs (Intel Xeon), summing to 8.4 min.", "BoltzTraP2, band interpolation and Boltzmann transport (11 atoms, 6 bands, 659 irreducible k-points): 16 s on 4 vCPUs (AMD EPYC).", "BoltzTraP2, band interpolation and search for valleys (11 atoms, 6 bands, 659 irreducible k-points): 17 s on 4 vCPUs (AMD EPYC)."]}}], "notes_on_the_results": {"notes": ["The bands are r²SCAN's, corrected by a fit to HSE06's own levels at 50 k-points. Near the edges the fit misses a point that is left out of it by about 6 meV, on average.", "The bands have a gap of 2.19 eV, against a gap of 1.73 eV in r²SCAN. The 4f electrons of Nd are held in the core. That leaves out their moments, which would scatter the carriers, and their levels, which may lie in the gap and trap them.", "Within 0.3 eV of their bottom, the conduction bands have minima at the zone-boundary point k = (0.5, 0, 0) (one valley). Here k is in the reciprocal axes of the conventional cell. Valleys with a barrier of under 15 meV between them count as one.", "These bands leave out spin–orbit coupling, which our DFT code can't give with the PAW files that we made to hold 4f in the core. It would change the coefficient wherever it splits or moves a band's edge. In VASP's r²SCAN, the bands have a gap of 1.71 eV with it, and a gap of 1.73 eV without.", "The values without an axis are for grains of all orientations side by side. It can conduct under 5% as well along b and along c as it does at best, so the coefficient there is of little use.", "The highest power factor is sought among the dopings of 10¹⁷ to 10²¹ per cm³ that give the coefficient the carriers' own sign, and leave the Fermi level within 0.5 eV of the gap. At 300 K its coefficient is under 100 μV/K in size, so the carriers' own conduction of heat would leave a poor thermoelectric."]}, "run_times": {"this_property": ["Our DFT code, r²SCAN single point with band energies, 4 runs (11 atoms, 48 k-points): from 18 s (bands at 12 k-points) to 31 s (bands at 28 k-points) on 4 vCPUs (Intel Xeon), summing to 1.7 min.", "Our DFT code, r²SCAN single point with band energies, 6 runs (11 atoms, 48 k-points): from 12 s (bands at 131 k-points) to 22 s (bands at 125 k-points) on 16 vCPUs (Intel Xeon), summing to 1.8 min.", "Our DFT code, HSE06 single point with band energies, 2 runs (11 atoms, 45 k-points, light settings): 4.4 min (bands at 17 k-points) and 9.3 min (bands at 21 k-points) on 16 vCPUs (Intel Xeon).", "BoltzTraP2, band interpolation and Boltzmann transport (11 atoms, 6 bands, 659 irreducible k-points): 14 s on 4 vCPUs (AMD EPYC).", "BoltzTraP2, band interpolation and search for valleys (11 atoms, 6 bands, 659 irreducible k-points): 15 s on 4 vCPUs (AMD EPYC)."]}}